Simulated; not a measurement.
{"formula": "Y4MgCr3O12", "space_group": "P-1", "property": "Bader charges", "method": {"name": "r²SCAN+U (U = 1 eV on Cr), with Bader's analysis of the density", "program": "our DFT code", "known_error": "In our tests on over 100 crystals, our DFT code's and VASP's mean charges of an element differed by 0.01 e in the median, and by about 0.3 e at most, in perchlorates, where our DFT code's match a calculation with all the electrons."}, "notes": ["Sites are numbered by element in the order of the structure's list, and are given only where an element's atoms differ by 0.05 e or more.", "A Bader charge is not an oxidation state: in a salt it's usually smaller, and in an alloy it also counts how the atoms share the space.", "Our own script averages the atoms' charges, and gives any maximum of the density on a bond between two like atoms of a non-metal or metalloid to those atoms.", "The remaining notes are on the crystal's structure and ground state.", "In our tests on oxides, the gap in r²SCAN with a U missed measured ones by 0.5 eV on average, and was about as often too wide as too narrow.", "r²SCAN+U can choose the wrong magnetic order, or give one to a crystal that really has none."], "values": {"mean_charges_e": {"Y": 2.24, "Mg": 1.75, "Cr": 1.92, "O": -1.37}, "charges_of_unlike_sites_e": {"Cr1": 1.85, "Cr2": 2.07, "Cr3": 1.85, "O1": -1.43, "O2": -1.37, "O3": -1.36, "O4": -1.36, "O5": -1.37, "O6": -1.33}, "mean_basin_volumes_Å3": {"Y": 12.0, "Mg": 4.4, "Cr": 7.2, "O": 12.1}}, "structure": {"cell": {"a": 5.24, "b": 5.526, "c": 7.577, "alpha": 90.12, "beta": 90.12, "gamma": 90.16}, "sites": [["Y", "2i", 0.0182, 0.43, 0.749], ["Y", "2i", 0.4871, 0.9353, 0.7478], ["Mg", "1a", 0, 0, 0], ["Cr", "1b", 0, 0, 0.5], ["Cr", "1e", 0.5, 0.5, 0], ["Cr", "1h", 0.5, 0.5, 0.5], ["O", "2i", 0.1045, 0.9627, 0.253], ["O", "2i", 0.1939, 0.6968, 0.5553], ["O", "2i", 0.2066, 0.6843, 0.9479], ["O", "2i", 0.3083, 0.1983, 0.5537], ["O", "2i", 0.3197, 0.209, 0.9453], ["O", "2i", 0.3925, 0.4625, 0.2487]], "relaxed_in": "r²SCAN+U (U = 1 eV on Cr)", "starting_structure": "a guess, made by putting other elements into another crystal's structure, and relaxing or resizing it with learned potentials"}, "ground_state": {"method": "r²SCAN+U", "program": "our DFT code", "energy_above_hull_meV_per_atom": 5, "magnetic_order": "ferrimagnetic"}, "run_times": {"this_property": ["Our DFT code, r²SCAN+U single point with Bader charges (20 atoms, 400 k-points, spin-polarised): 2.1 min on 16 vCPUs (AMD EPYC)."]}}